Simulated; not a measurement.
{"formula": "Mn4FeO8", "space_group": "C2/m", "property": "electric field gradients and quadrupole couplings", "method": {"name": "r²SCAN+U (U = 1.7 eV on Mn and 2.5 eV on Fe)", "program": "dft", "known_error": "In our tests on 74 crystals, none a known magnet or with a U, 83 quadrupole couplings lay typically 10% from the measured ones, but small ones can be far off, and in four salts with nearly degenerate d orbitals Fe's Mössbauer splittings were mostly 1.6 to 3 times too large."}, "notes": ["The gradients are for atoms at rest. Vzz is the tensor's principal value of largest size. A coupling is the size of eQVzz/h, for the isotope's tabulated quadrupole moment Q (Stone, IAEA, INDC(NDS)-0833, 2021). A site's number counts its element's sites in the structure's order.", "The gradients are those of the magnetic state, whose order, uneven filling of the orbitals or slight distortion can give a site a gradient or an asymmetry that the structure's symmetry forbids. Where it makes a site's atoms differ, the largest is given. An NQR line leaves out the hyperfine field of that order, which would split it.", "The remaining notes are on the crystal's structure and ground state.", "In our tests on oxides, the gap in r²SCAN with a U missed measured ones by 0.5 eV on average, and was about as often too wide as too narrow.", "r²SCAN+U can choose the wrong magnetic order, or give one to a crystal that really has none."], "caution": "Some of these results are doubtful; see the notes after them.", "values": {"sites": {"Mn1": {"Vzz_1e21_V_per_m2": -0.96, "asymmetry": 0.79, "Vzz_axis": "along a", "isotope": "55Mn", "quadrupole_coupling_size_MHz": 7.62, "highest_NQR_line_MHz": 2.09}, "Mn2": {"Vzz_1e21_V_per_m2": -5.48, "asymmetry": 0.03, "Vzz_axis": "at 14° to its shortest bond (to O)", "isotope": "55Mn", "quadrupole_coupling_size_MHz": 43.7, "highest_NQR_line_MHz": 13.1}, "Mn3": {"Vzz_1e21_V_per_m2": -2.68, "asymmetry": 0.4, "Vzz_axis": "at 14° to its shortest bond (to O)", "isotope": "55Mn", "quadrupole_coupling_size_MHz": 21.4, "highest_NQR_line_MHz": 6.24}, "Fe": {"Vzz_1e21_V_per_m2": 5.85, "asymmetry": 0.41}, "O1": {"Vzz_1e21_V_per_m2": -3.25, "asymmetry": 0.94, "isotope": "17O", "quadrupole_coupling_size_MHz": 2.01, "highest_NQR_line_MHz": 0.538}, "O2": {"Vzz_1e21_V_per_m2": -5.63, "asymmetry": 0.43, "isotope": "17O", "quadrupole_coupling_size_MHz": 3.48, "highest_NQR_line_MHz": 1.01}, "O3": {"Vzz_1e21_V_per_m2": -5.51, "asymmetry": 0.2, "isotope": "17O", "quadrupole_coupling_size_MHz": 3.41, "highest_NQR_line_MHz": 1.02}}}, "structure": {"cell": {"a": 10.406, "b": 5.741, "c": 6.092, "beta": 123.7}, "sites": [["Mn", "2a", 0, 0, 0], ["Mn", "2d", 0, 0.5, 0.5], ["Mn", "4e", 0.25, 0.25, 0], ["Fe", "2b", 0, 0.5, 0], ["O", "4i", 0.2588, 0, 0.2154], ["O", "4i", 0.2644, 0, 0.809], ["O", "8j", 0.0288, 0.2463, 0.8051]], "relaxed_in": "r²SCAN+U (U = 1.7 eV on Mn and 2.5 eV on Fe)", "starting_structure": "a calculated one from the Materials Project"}, "ground_state": {"method": "r²SCAN+U", "program": "dft", "energy_above_hull_meV_per_atom": 92, "magnetic_order": "ferrimagnetic"}, "notes_on_the_results": {"notes": ["By Löwdin's projections, Mn1's d orbitals hold 5.04 electrons, and dxy + dx²−y² − (dxz + dyz)/2 − dz² is −0.10, with z along the axis of Vzz; Mn2's d orbitals hold 5.16 electrons, and dxy + dx²−y² − (dxz + dyz)/2 − dz² is −0.03, with z along the axis of Vzz; Mn3's d orbitals hold 4.99 electrons, and dxy + dx²−y² − (dxz + dyz)/2 − dz² is −0.04, with z along the axis of Vzz. These counts move charge from anions to cations, so they compare only between sites with like neighbours, and to about 0.03 electron. A positive imbalance makes Vzz more positive, but uneven p orbitals, which aren't counted, often outweigh it.", "Where the asymmetry is near 1, Vzz's sign and axis say little.", "The remaining notes are on the crystal's structure and ground state.", "The electrons with a U may settle in several states, and this is the lowest that a search found in this cell."]}, "run_times": {"this_property": ["r²SCAN+U single point with electric field gradients (13 atoms, 288 k-points, spin-polarised): 25 s on 16 vCPUs (AMD EPYC).", "r²SCAN+U single point (13 atoms, 288 k-points, spin-polarised): 36 s on 16 vCPUs (AMD EPYC).", "Together these used 16 vCPU-minutes."]}}